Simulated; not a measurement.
{"formula": "La2Cu2Al", "space_group": "C2/c", "property": "vacancy", "of": {"defect": "Cu vacancy", "charge": 0}, "method": {"name": "r²SCAN supercell, relaxed in a fixed cell", "program": "dft", "known_error": "In 25 pure metals the vacancy's energy was 0.3 eV from the measured one on average and up to 1.1 eV off; no alloy or metallic compound was checked, and of magnetic compounds only two oxides, whose O vacancies were 0.3 and 0.9 eV too high."}, "notes": ["It is in a supercell of 60 atoms that repeats every 9.9 Å.", "In the compound the chemical potential of Cu is at most its element's, and wherever it is lower, the vacancy costs less by as much."], "values": {"formation_energy_with_its_atom_put_in_its_element_eV": 0.63, "the_same_with_no_atom_moved_eV": 0.76, "element_as": "fcc Cu (space group Fm-3m)", "change_of_net_moment_muB": 0.0}, "structure": {"cell": {"a": 9.94, "b": 5.732, "c": 8.211, "beta": 105.33}, "sites": [["La", "8f", 0.1476, 0.1557, 0.1508], ["Cu", "8f", 0.1365, 0.3627, 0.4975], ["Al", "4e", 0, 0.6449, 0.25]], "relaxed_in": "r²SCAN", "starting_structure": "a calculated one from the Alexandria database"}, "ground_state": {"method": "r²SCAN", "program": "dft", "energy_above_hull_meV_per_atom": 17, "magnetic_order": "none"}, "notes_on_the_results": {"notes": ["Relaxing moves the nearest atoms: 1 Cu by 0.28 Å outwards; 2 Al by 0.11 Å outwards; 2 La by 0.11 Å inwards on average.", "A learned potential (PET-OMat) gave DFT its first guess, and found no other low minimum by pushing the atoms around this vacancy.", "The remaining notes are on the crystal's structure and ground state.", "Another structure of this formula, one from Alexandria in space group Immm, lies 7 meV per atom below the crystal."]}, "run_times": {"this_property": ["The learned potential PET-OMat, relaxations of a supercell with a vacancy (59 atoms, 1 defect position): 34 s on 16 vCPUs (AMD EPYC).", "r²SCAN relaxation in a fixed cell, 2 runs (12 k-points, 4 steps): 58 s (59 atoms) and 3.8 min (60 atoms) on 16 vCPUs.", "r²SCAN single point, 5 runs: from 29 s (59 atoms, 12 k-points) to 6.1 min (59 atoms, 120 k-points) on 16 vCPUs, summing to 11 min.", "r²SCAN single point (10 atoms, 72 k-points): 11 s on 4 vCPUs (Intel Xeon).", "Together these used 4.5 vCPU-hours.", "Its runs, timed or not, include those on the perfect crystal, but not any shared ones behind its element's energy."]}}